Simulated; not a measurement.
{"formula": "K2CdMnCl6", "space_group": "Fm-3m", "property": "effective masses", "method": {"name": "r²SCAN+U+rVV10 without spin–orbit coupling or phonons, as the bare bands' conductivity masses, averaged over each edge's carriers at 300 K", "program": "The DFT code and BoltzTraP2 26.3.1", "known_error": "We have no test on magnets, whose masses depend strongly on the functional and the U."}, "notes": ["The distance to the next band is the least at one k-point, among the states within 0.1 eV of the edge.", "The masses are averaged over magnetic domains.", "The moments are held in their order, which a real crystal may have lost at 300 K. Another order, even of nearly the same energy, can halve or double a heavy mass.", "These masses can depend strongly on the U, and with the same U two codes differed by a quarter in one of our tests. Real carriers in such a crystal may hop as small polarons, which are left out.", "The remaining notes are on the crystal's structure and ground state.", "In our tests on five chlorides and bromides, the gap in r²SCAN with a U was up to 1.5 eV too narrow.", "r²SCAN+U+rVV10 can choose the wrong magnetic order, or give one to a crystal that really has none."], "structure": {"cell": {"a": 10.156}, "sites": [["K", "8c", 0.25, 0.25, 0.25], ["Cd", "4a", 0, 0, 0], ["Mn", "4b", 0.5, 0.5, 0.5], ["Cl", "24e", 0.2543, 0, 0]], "relaxed_in": "r²SCAN+U+rVV10 (U = 1.7 eV on Mn)", "starting_structure": "a calculated one from the Open Quantum Materials Database"}, "values": {"electron_mass_mₑ": 0.35, "electron_density_of_states_mass_mₑ": 0.35, "effective_density_of_conduction_states_at_300_K_per_cm3": 5.1e+18, "distance_to_the_next_conduction_band_of_its_spin_eV": 1.15, "hole_mass_mₑ": 0.69, "hole_density_of_states_mass_mₑ": 1.5, "effective_density_of_valence_states_at_300_K_per_cm3": 4.8e+19, "distance_to_the_next_valence_band_of_its_spin_eV": 0.54}, "ground_state": {"method": "r²SCAN+U+rVV10", "program": "dft", "energy_above_hull_meV_per_atom": 48, "magnetic_order": "antiferromagnetic"}, "notes_on_the_results": {"notes": ["The magnetic cell is twice as large as the crystal's primitive cell. That folds the bands, so the next band can be the same one, brought from another wavevector."]}, "run_times": {"this_property": ["r²SCAN+U+rVV10 single point with band energies, 7 runs (20 atoms, 108 k-points, spin-polarised): from 8 s (bands at 18 k-points) to 2.0 min (bands at 320 k-points) on 16 vCPUs, summing to 7.4 min.", "BoltzTraP2, band interpolation and Boltzmann transport (20 atoms, 4 bands, 263 irreducible k-points): 5 s on 4 vCPUs (AMD EPYC).", "Together these used 2.0 vCPU-hours."]}}